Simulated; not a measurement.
{"series": "Responses to fields and strains: AlN with 8 X on cation sites and 4 Ta on cation sites, in a cell of 48 formula units, stress-free", "what_changes": "the element X", "about": "These values are gathered from the members' own records, and the series may have further members that aren't given here. A pair of members is compared in the methods that have both. The methods disagree on it if two put it in opposite orders, each by more than any stated margin, and it's otherwise too close to tell if one is within that margin. Signs are counted likewise. A percentage is null where the mean size is within the margin. Agreement between methods doesn't show that they're right.", "quantities": [{"quantity": "the wurtzite phase's static permittivity along c", "methods_and_checks": ["DFT, for one domain at 0 K, from structures that the learned potential PET-MAD proposed. Each functional has its own relaxations. Against measurements, the static permittivity of stress-free cells in r²SCAN+rVV10 had errors of −35 to +15% (9 values) in AlN and its alloys."], "members": [{"member": "Mg", "r²SCAN+rVV10": 10.33, "r²SCAN": 10.34, "PBEsol": 11.14, "LDA": 10.9, "HSE06": 10.32}, {"member": "Ca", "r²SCAN+rVV10": 11.1, "r²SCAN": 11.14, "PBEsol": 11.94, "LDA": 11.71, "HSE06": 11.07}, {"member": "Zn", "r²SCAN+rVV10": 10.72, "r²SCAN": 10.76, "PBEsol": 11.53, "LDA": 11.24, "HSE06": 10.67}], "agreement": {"margin": 0.05, "all methods": {"on_each_member's_sign": {"agree": 3, "disagree": 0}, "on_each_pair's_order": {"agree": 3, "disagree": 0}}, "r²SCAN against r²SCAN+rVV10": {"on_each_member's_sign": {"agree": 3, "disagree": 0}, "on_each_pair's_order": {"agree": 3, "disagree": 0}, "mean_difference": 0.03, "mean_absolute_difference_as_percent_of_the_mean_size": 0.3, "mean_absolute_difference_in_changes_between_members_as_percent_of_their_mean_size": 3.9}, "PBEsol against r²SCAN+rVV10": {"on_each_member's_sign": {"agree": 3, "disagree": 0}, "on_each_pair's_order": {"agree": 3, "disagree": 0}, "mean_difference": 0.82, "mean_absolute_difference_as_percent_of_the_mean_size": 7.7, "mean_absolute_difference_in_changes_between_members_as_percent_of_their_mean_size": 3.9}, "LDA against r²SCAN+rVV10": {"on_each_member's_sign": {"agree": 3, "disagree": 0}, "on_each_pair's_order": {"agree": 3, "disagree": 0}, "mean_difference": 0.567, "mean_absolute_difference_as_percent_of_the_mean_size": 5.3, "mean_absolute_difference_in_changes_between_members_as_percent_of_their_mean_size": 11.7}, "HSE06 against r²SCAN+rVV10": {"on_each_member's_sign": {"agree": 3, "disagree": 0}, "on_each_pair's_order": {"agree": 3, "disagree": 0}, "mean_difference": -0.03, "mean_absolute_difference_as_percent_of_the_mean_size": 0.3, "mean_absolute_difference_in_changes_between_members_as_percent_of_their_mean_size": 5.2}}}, {"quantity": "the wurtzite phase's e33, in C/m²", "methods_and_checks": ["DFT, for one domain at 0 K, from structures that the learned potential PET-MAD proposed. Each functional has its own relaxations. Against measurements, the constants e of stress-free cells in r²SCAN+rVV10 had errors of −13 to +24% (14 values) in AlN and its alloys."], "members": [{"member": "Mg", "r²SCAN+rVV10": 1.81, "r²SCAN": 1.75, "PBEsol": 1.9, "LDA": 2.0, "HSE06": 1.81}, {"member": "Ca", "r²SCAN+rVV10": 1.65, "r²SCAN": 1.57, "PBEsol": 1.75, "LDA": 1.87, "HSE06": 1.61}, {"member": "Zn", "r²SCAN+rVV10": 1.55, "r²SCAN": 1.49, "PBEsol": 1.63, "LDA": 1.71, "HSE06": 1.55}], "agreement": {"margin": 0.015, "all methods": {"on_each_member's_sign": {"agree": 3, "disagree": 0}, "on_each_pair's_order": {"agree": 3, "disagree": 0}}, "r²SCAN against r²SCAN+rVV10": {"on_each_member's_sign": {"agree": 3, "disagree": 0}, "on_each_pair's_order": {"agree": 3, "disagree": 0}, "mean_difference": -0.0667, "mean_absolute_difference_as_percent_of_the_mean_size": 4.0, "mean_absolute_difference_in_changes_between_members_as_percent_of_their_mean_size": 7.7}, "PBEsol against r²SCAN+rVV10": {"on_each_member's_sign": {"agree": 3, "disagree": 0}, "on_each_pair's_order": {"agree": 3, "disagree": 0}, "mean_difference": 0.09, "mean_absolute_difference_as_percent_of_the_mean_size": 5.4, "mean_absolute_difference_in_changes_between_members_as_percent_of_their_mean_size": 7.7}, "LDA against r²SCAN+rVV10": {"on_each_member's_sign": {"agree": 3, "disagree": 0}, "on_each_pair's_order": {"agree": 3, "disagree": 0}, "mean_difference": 0.19, "mean_absolute_difference_as_percent_of_the_mean_size": 11.4, "mean_absolute_difference_in_changes_between_members_as_percent_of_their_mean_size": 23.1}, "HSE06 against r²SCAN+rVV10": {"on_each_member's_sign": {"agree": 3, "disagree": 0}, "on_each_pair's_order": {"agree": 3, "disagree": 0}, "mean_difference": -0.0133, "mean_absolute_difference_as_percent_of_the_mean_size": 0.8, "mean_absolute_difference_in_changes_between_members_as_percent_of_their_mean_size": 15.4}}}, {"quantity": "the wurtzite phase's d33 with its plane clamped, in pm/V", "methods_and_checks": ["DFT, for one domain at 0 K, from structures that the learned potential PET-MAD proposed. Each functional has its own relaxations. Against measurements, the constants d of stress-free cells in r²SCAN+rVV10 had errors of −22 to +28% (9 values) in AlN and its alloys."], "members": [{"member": "Mg", "r²SCAN+rVV10": 6.38, "r²SCAN": 6.12, "PBEsol": 7.31, "LDA": 7.41, "HSE06": 6.42}, {"member": "Ca", "r²SCAN+rVV10": 6.6, "r²SCAN": 6.28, "PBEsol": 7.65, "LDA": 7.88, "HSE06": 6.5}, {"member": "Zn", "r²SCAN+rVV10": 4.79, "r²SCAN": 4.6, "PBEsol": 5.44, "LDA": 5.45, "HSE06": 4.87}], "agreement": {"margin": 0.05, "all methods": {"on_each_member's_sign": {"agree": 3, "disagree": 0}, "on_each_pair's_order": {"agree": 3, "disagree": 0}}, "r²SCAN against r²SCAN+rVV10": {"on_each_member's_sign": {"agree": 3, "disagree": 0}, "on_each_pair's_order": {"agree": 3, "disagree": 0}, "mean_difference": -0.257, "mean_absolute_difference_as_percent_of_the_mean_size": 4.3, "mean_absolute_difference_in_changes_between_members_as_percent_of_their_mean_size": 7.2}, "PBEsol against r²SCAN+rVV10": {"on_each_member's_sign": {"agree": 3, "disagree": 0}, "on_each_pair's_order": {"agree": 3, "disagree": 0}, "mean_difference": 0.877, "mean_absolute_difference_as_percent_of_the_mean_size": 14.8, "mean_absolute_difference_in_changes_between_members_as_percent_of_their_mean_size": 22.1}, "LDA against r²SCAN+rVV10": {"on_each_member's_sign": {"agree": 3, "disagree": 0}, "on_each_pair's_order": {"agree": 3, "disagree": 0}, "mean_difference": 0.99, "mean_absolute_difference_as_percent_of_the_mean_size": 16.7, "mean_absolute_difference_in_changes_between_members_as_percent_of_their_mean_size": 34.3}, "HSE06 against r²SCAN+rVV10": {"on_each_member's_sign": {"agree": 3, "disagree": 0}, "on_each_pair's_order": {"agree": 3, "disagree": 0}, "mean_difference": 0.00667, "mean_absolute_difference_as_percent_of_the_mean_size": 1.2, "mean_absolute_difference_in_changes_between_members_as_percent_of_their_mean_size": 9.9}}}, {"quantity": "the wurtzite phase's thickness coupling kt², in %", "methods_and_checks": ["DFT, for one domain at 0 K, from structures that the learned potential PET-MAD proposed. Each functional has its own relaxations. Against measurements, the coupling of stress-free cells in r²SCAN+rVV10 had errors of −4 to +94% (7 values) in AlN and its alloys."], "members": [{"member": "Mg", "r²SCAN+rVV10": 11.2, "r²SCAN": 10.4, "PBEsol": 12.3, "LDA": 13.3, "HSE06": 11.3}, {"member": "Ca", "r²SCAN+rVV10": 10.0, "r²SCAN": 9.1, "PBEsol": 11.2, "LDA": 12.4, "HSE06": 9.6}, {"member": "Zn", "r²SCAN+rVV10": 7.3, "r²SCAN": 6.7, "PBEsol": 8.0, "LDA": 8.6, "HSE06": 7.4}], "agreement": {"margin": 0.15, "all methods": {"on_each_member's_sign": {"agree": 3, "disagree": 0}, "on_each_pair's_order": {"agree": 3, "disagree": 0}}, "r²SCAN against r²SCAN+rVV10": {"on_each_member's_sign": {"agree": 3, "disagree": 0}, "on_each_pair's_order": {"agree": 3, "disagree": 0}, "mean_difference": -0.767, "mean_absolute_difference_as_percent_of_the_mean_size": 8.1, "mean_absolute_difference_in_changes_between_members_as_percent_of_their_mean_size": 7.7}, "PBEsol against r²SCAN+rVV10": {"on_each_member's_sign": {"agree": 3, "disagree": 0}, "on_each_pair's_order": {"agree": 3, "disagree": 0}, "mean_difference": 1.0, "mean_absolute_difference_as_percent_of_the_mean_size": 10.5, "mean_absolute_difference_in_changes_between_members_as_percent_of_their_mean_size": 12.8}, "LDA against r²SCAN+rVV10": {"on_each_member's_sign": {"agree": 3, "disagree": 0}, "on_each_pair's_order": {"agree": 3, "disagree": 0}, "mean_difference": 1.93, "mean_absolute_difference_as_percent_of_the_mean_size": 20.4, "mean_absolute_difference_in_changes_between_members_as_percent_of_their_mean_size": 28.2}, "HSE06 against r²SCAN+rVV10": {"on_each_member's_sign": {"agree": 3, "disagree": 0}, "on_each_pair's_order": {"agree": 3, "disagree": 0}, "mean_difference": -0.0667, "mean_absolute_difference_as_percent_of_the_mean_size": 2.1, "mean_absolute_difference_in_changes_between_members_as_percent_of_their_mean_size": 12.8}}}, {"quantity": "the wurtzite phase's C33, in GPa", "methods_and_checks": ["DFT, for one domain at 0 K, from structures that the learned potential PET-MAD proposed. Each functional has its own relaxations. Against measurements, the stiffness of stress-free cells in r²SCAN+rVV10 had errors of −16 to +14% (19 values) in AlN and its alloys."], "members": [{"member": "Mg", "r²SCAN+rVV10": 285.0, "r²SCAN": 285.0, "PBEsol": 260.0, "LDA": 270.0, "HSE06": 282.0}, {"member": "Ca", "r²SCAN+rVV10": 250.0, "r²SCAN": 250.0, "PBEsol": 229.0, "LDA": 237.0, "HSE06": 247.0}, {"member": "Zn", "r²SCAN+rVV10": 324.0, "r²SCAN": 323.0, "PBEsol": 300.0, "LDA": 314.0, "HSE06": 318.0}], "agreement": {"margin": 1.5, "all methods": {"on_each_member's_sign": {"agree": 3, "disagree": 0}, "on_each_pair's_order": {"agree": 3, "disagree": 0}}, "r²SCAN against r²SCAN+rVV10": {"on_each_member's_sign": {"agree": 3, "disagree": 0}, "on_each_pair's_order": {"agree": 3, "disagree": 0}, "mean_difference": -0.333, "mean_absolute_difference_as_percent_of_the_mean_size": 0.1, "mean_absolute_difference_in_changes_between_members_as_percent_of_their_mean_size": 1.4}, "PBEsol against r²SCAN+rVV10": {"on_each_member's_sign": {"agree": 3, "disagree": 0}, "on_each_pair's_order": {"agree": 3, "disagree": 0}, "mean_difference": -23.3, "mean_absolute_difference_as_percent_of_the_mean_size": 8.1, "mean_absolute_difference_in_changes_between_members_as_percent_of_their_mean_size": 5.4}, "LDA against r²SCAN+rVV10": {"on_each_member's_sign": {"agree": 3, "disagree": 0}, "on_each_pair's_order": {"agree": 3, "disagree": 0}, "mean_difference": -12.7, "mean_absolute_difference_as_percent_of_the_mean_size": 4.4, "mean_absolute_difference_in_changes_between_members_as_percent_of_their_mean_size": 6.8}, "HSE06 against r²SCAN+rVV10": {"on_each_member's_sign": {"agree": 3, "disagree": 0}, "on_each_pair's_order": {"agree": 3, "disagree": 0}, "mean_difference": -4.0, "mean_absolute_difference_as_percent_of_the_mean_size": 1.4, "mean_absolute_difference_in_changes_between_members_as_percent_of_their_mean_size": 4.1}}}]}